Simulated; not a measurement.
{"formula": "Ba2SrIn", "space_group": "P4mm", "property": "relaxed structure and formation energy", "method": {"name": "r²SCAN", "program": "dft", "known_error": "On alloys and other crystals with few anions or none in our tests, it missed measured formation enthalpies by 0.05 eV per atom and volumes by 1.5% on average. Its competing phases and elements may have used any of our builds. Put on one zero, their energies agreed within 0.13 meV per atom in nine of ten, but about one magnetic run in fifty ended in another state."}, "notes": ["A learned potential took the relaxation's first steps, and DFT finished it. No distortion of lower symmetry was looked for, except any that an order of spins or orbitals brings, so the crystal may be unstable against one.", "The hull is built from a list of measured and predicted phases of these elements, in the same method. Most of those were relaxed by a learned potential and then loosely by DFT, which in a few left the potential's cell as it was.", "The states at the Fermi level are averaged over about 0.1 eV.", "A label such as Ba1 counts that element's sites, in the structure's order.", "The formation energy is relative to bcc Ba, fcc Sr (ferromagnetic in r²SCAN, unlike the real metal; the moments lower that metal by about 8 meV per Sr atom) and tetragonal In.", "Our list of phases has no other structure of this formula, so none was compared."], "caution": "Some of these results are doubtful; see the notes after them.", "values": {"formation_energy_eV_per_atom": -0.301, "energy_above_hull_meV_per_atom": 49, "cohesive_energy_eV_per_atom": 2.37, "band_gap_eV": 0.0, "states_at_fermi_level_per_eV_per_atom": 0.37, "unenhanced_sommerfeld_coefficient_mJ_per_K2_per_mol_of_atoms": 0.88, "density_g_per_cm3": 3.97, "volume_Å3_per_atom": 49.92, "magnetic_order": "antiferromagnetic", "kind_of_order_is_decided_in_this_method": true, "net_moment_μB_per_formula_unit": 0.0, "dimensions_of_bonding": 3, "is_polar": true, "nearest_neighbours_Å": {"Sr–In": 3.49, "Ba–In": 3.68, "Ba–Ba": 4.17}, "neighbours": {"Ba1": "4 In at 3.68 Å, 1 Sr at 4.06 Å and 8 Ba (4 at 4.17 and 4 at 4.85 Å)", "Ba2": "8 Ba (4 at 4.17 and 4 at 4.85 Å) and 4 Sr at 4.62 Å", "Sr": "4 In at 3.49 Å, 5 Ba (1 at 4.06 and 4 at 4.62 Å) and 4 Sr at 4.17 Å", "In": "4 Sr at 3.49 Å and 4 Ba at 3.68 Å"}, "lowest_mixture_of_other_formulas": [{"formula": "Ba28In11", "space_group": "Imm2", "share_of_atoms": 0.688, "formation_energy_eV_per_atom": -0.395, "structure_is_by_analogy": true}, {"formula": "Sr28In11", "space_group": "Imm2", "share_of_atoms": 0.199, "formation_energy_eV_per_atom": -0.388, "structure_is_from": "the Materials Project"}, {"formula": "BaSr17", "space_group": "C2/m", "share_of_atoms": 0.114, "formation_energy_eV_per_atom": -0.006, "structure_is_by_analogy": true}], "energy_above_that_mixture_meV_per_atom": 49}, "structure": {"cell": {"a": 4.172, "c": 11.472}, "sites": [["Ba", "1a", 0, 0, 0], ["Ba", "1b", 0.5, 0.5, 0.3355], ["Sr", "1a", 0, 0, 0.6457], ["In", "1b", 0.5, 0.5, 0.8088]], "relaxed_in": "r²SCAN", "before_relaxation": {"source": "a calculated one from the Alexandria database", "space_group": "P4mm", "cell": {"a": 4.25, "c": 10.85}, "sites": [["Ba", "1a", 0, 0, 0], ["Ba", "1b", 0.5, 0.5, 0.3327], ["Sr", "1a", 0, 0, 0.6377], ["In", "1b", 0.5, 0.5, 0.8052]]}}, "notes_on_the_results": {"notes": ["Only some starts reach its moments, and DFT often gives such a metal moments that the real one lacks, so this one's may not be real.", "Against the structure on which the magnetic orders were first compared, the lowest one's relaxation strains the crystal by up to 2.8%."]}, "run_times": {"relaxation_and_ground_state": ["The learned potential PET-MAD, first guess at the structure, which DFT may not use (4 atoms): 10 s on 4 vCPUs (Intel Xeon).", "r²SCAN single point, 9 runs: from 10 s (4 atoms, 196 k-points, light settings) to 65 s (4 atoms, 196 k-points, spin-polarised, light settings) on 4 vCPUs (Intel Xeon), summing to 4.7 min.", "r²SCAN relaxation, 2 runs (4 atoms, 196 k-points, spin-polarised, 5 steps): 1.9 to 2.4 min each on 4 vCPUs (Intel Xeon).", "r²SCAN relaxation, 3 runs: from 15 s (4 atoms, 1,024 k-points, 4 steps) to 66 s (8 atoms, 288 k-points, spin-polarised, 5 steps) on 16 vCPUs (Intel Xeon), summing to 1.9 min.", "r²SCAN single point with band energies (8 atoms, 288 k-points, bands at 75 k-points, spin-polarised): 45 s on 16 vCPUs (Intel Xeon).", "Together these used 80 vCPU-minutes."]}}